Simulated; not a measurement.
{"formula": "CsI4", "space_group": "P2_1/c", "property": "effective masses", "method": {"name": "r²SCAN+rVV10 without spin–orbit coupling or phonons, as the bare bands' conductivity masses, averaged over each edge's carriers at 300 K", "program": "The DFT code and BoltzTraP2 26.3.1"}, "notes": ["A carrier's mass is the harmonic mean over directions.", "The distance to the next band is the least at one k-point, among the states within 0.1 eV of the edge.", "Spin–orbit coupling on its heavy atoms can change the masses markedly.", "Values are capped at 50 mₑ. A heavier mass is only rough, and the interpolation's noise can make it far too light.", "Coordinates of k are in the reciprocal axes of the conventional cell.", "The remaining notes are on the crystal's structure and ground state.", "The gap of a halide in r²SCAN+rVV10 is typically 25 to 35% too narrow, by our tests.", "With spin–orbit coupling a gap in r²SCAN+rVV10 is usually too narrow, so it needn't be nearer the real one than the gap without."], "caution": "Some of these results are doubtful; see the notes after them.", "values": {"electron_mass_mₑ": 11, "electron_masses_by_direction_mₑ": {"at 17° from a": 5.6, "along b": 12, "at 17° from the normal to the ab plane": "over 50"}, "electron_density_of_states_mass_mₑ": 9.7, "effective_density_of_conduction_states_at_300_K_per_cm3": 7.6e+20, "conduction_bottom_at": "near k = (0.45, 0, −0.27)", "distance_to_the_next_conduction_band_eV": 0.0, "hole_mass_mₑ": 2.9, "hole_masses_by_direction_mₑ": {"along b": 2.2, "at 19° from c": 2.3, "at 19° from the normal to the bc plane": 6.6}, "hole_density_of_states_mass_mₑ": 4.3, "effective_density_of_valence_states_at_300_K_per_cm3": 2.2e+20, "valence_top_at": "near k = (0, 0.36, 0)", "distance_to_the_next_valence_band_eV": 0.0}, "structure": {"cell": {"a": 10.138, "b": 8.904, "c": 11.125, "beta": 114.7}, "sites": [["Cs", "4e", 0.2244, 0.125, 0.3103], ["I", "4e", 0.0487, 0.6459, 0.9936], ["I", "4e", 0.172, 0.5175, 0.4547], ["I", "4e", 0.3815, 0.7097, 0.3928], ["I", "4e", 0.4409, 0.0963, 0.6833]], "relaxed_in": "r²SCAN+rVV10", "starting_structure": "a calculated one from the Materials Project"}, "ground_state": {"method": "r²SCAN+rVV10", "program": "dft", "energy_above_hull_meV_per_atom": 0, "magnetic_order": "none"}, "notes_on_the_results": {"notes": ["The conduction band comes within 0.02 eV of its bottom at the zone-boundary point k = (0.5, 0, 0) too.", "Electrons, whose edge lies at a point near k = (0.45, 0, −0.27): 5.61 mₑ at 17° from a, 11.6 along b and 66 at 17° from the normal to the ab plane, with a harmonic mean of 10.7. Their band comes within 0.02 eV of that edge at the zone-boundary point k = (0.5, 0, 0). Their density-of-states mass, with all bands and valleys, is 9.68 mₑ. At the edge's own wavevector, the next band lies 0.09 eV higher. Among the states within 0.1 eV of the edge, that vertical distance falls to zero.", "The remaining notes are on the crystal's structure and ground state.", "The ground state's band edges weren't searched for again with spin–orbit coupling, so its gap with that may be too wide."], "on_the_method": {"known_error": "We have no test on bands as narrow as its electrons', whose masses depend strongly on the functional, and whose real carriers often hop as small polarons, while in our tests the holes' masses of nine semiconductors were 13% off HSE06's."}}, "run_times": {"this_property": ["r²SCAN+rVV10 single point with band energies, 7 runs (20 atoms, 18 k-points): from 11 s (bands at 1 k-point) to 2.1 min (bands at 320 k-points) on 16 vCPUs (AMD EPYC), summing to 7.9 min.", "BoltzTraP2, band interpolation and Boltzmann transport (20 atoms, 14 bands, 491 irreducible k-points): 10 s on 4 vCPUs (Intel Xeon).", "Together these used 2.1 vCPU-hours."]}}